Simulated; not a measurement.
{"formula": "MgCoRhAl", "space_group": "F-43m", "property": "magnetic ground state among collinear orders", "method": {"name": "r²SCAN", "program": "dft", "known_error": "On metals of V to Ni other than oxides and halides in our tests, it told rightly whether a magnet has a net moment or is an antiferromagnet in 82 of 96, made strong magnets' net moments 14% too large on average, and gave moments to 13 of 22 that have no magnetic order. Its competing phases and elements may have used any of our builds. Put on one zero, their energies agreed within 0.13 meV per atom in nine of ten, but about one magnetic run in fifty ended in another state."}, "notes": ["The moments are spins alone, and a site's is that within a sphere whose radius is about 0.4 of its atom's shortest bond.", "r²SCAN puts the magnetic metals Cr, Fe and Co too low in energy beside many of their compounds, so one that has been made can seem unstable, most of all where that element is among its competing phases.", "Plain r²SCAN's moments in the antiferromagnetic metals that we tested were about right where the measured ones are large, but 1 to 2 μB too high where those are about 2 μB or less. Plain r²SCAN also gives moments, small or large, to many metals that have no magnetic order."], "caution": "Some of these results are doubtful; see the notes after them.", "values": {"magnetic_order": "antiferromagnetic", "kind_of_order_is_decided_in_this_method": true, "net_moment_μB_per_formula_unit": 0.0, "site_moments_μB": {"Co": [1.27, -1.27]}, "list_of_orders": [{"order": "the ground state's order (spins opposed in half of the Co–Co pairs at 4.21 Å)", "energy_meV_per_magnetic_atom": -115}, {"order": "spins opposed in 2/3 of the Co–Co pairs at 4.21 Å (0.8 μB on Co)", "energy_meV_per_magnetic_atom": -2.4}, {"order": "parallel spins (0.8 μB on Co)", "energy_meV_per_magnetic_atom": 0}, {"order": "no moments", "energy_meV_per_magnetic_atom": 10.6}]}, "structure": {"cell": {"a": 5.981}, "sites": [["Mg", "4a", 0, 0, 0], ["Co", "4c", 0.25, 0.25, 0.25], ["Rh", "4d", 0.75, 0.75, 0.75], ["Al", "4b", 0.5, 0.5, 0.5]], "relaxed_in": "r²SCAN", "starting_structure": "a calculated one from the Open Quantum Materials Database"}, "ground_state": {"method": "r²SCAN", "program": "dft", "energy_above_hull_meV_per_atom": 106}, "notes_on_the_results": {"notes": ["By their coarse meshes of k-points, the list's energies can be several meV off.", "Spins are opposed in half of the Co–Co pairs at 4.23 Å and in all at 5.98 Å. The spins form alternating (111) layers, 3.5 Å apart.", "This is the lowest state found from six collinear starts. The list's distances and energies, per Co, are from rougher runs with fewer k-points, on the structure relaxed from parallel spins. With the two compared states relaxed and with the full k-points, this state lies 120 meV per Co below parallel spins."]}}